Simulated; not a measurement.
{"material": "amorphous La₀.₅Ta₀.₅O₁.₇₁N₀.₁₉ on InGaAs₂", "family": "amorphous insulators on silicon, germanium and other cubic channels", "design": {"channel": "InGaAs2", "host": "Ta", "guest": "La", "share": 0.5, "nitrogen": 0.1}, "what": "one periodic stack of amorphous La₀.₅Ta₀.₅O₁.₇₁N₀.₁₉ and InGaAs₂(001), with two interfaces", "formula": "Ga24In24La23Ta23As40N10O89", "method": "A stack is periodic, with two abrupt interfaces on InGaAs₂(001), and has no native oxide, interlayer, hydrogen or fixed charge. Both of the channel's faces end in Ga and In. The insulator has just enough extra anions to take the electrons of the faces' cut bonds. The channel is an unstrained, ordered cell of eight atoms, and not a random alloy. The insulator was melted and quenched between the faces by the learned potential PET-MAD, with every mass set to 25 u, under restraints that keep the channel whole, its back bonds free of anions, the anions apart and the film unpolarised. Then r²SCAN relaxed it for up to about eight steps at one k-point, with the channel's inner planes held, and lined up the two sides by the potentials at their atoms. The insulator's edges are medians over 6 cells of the glass alone, which PET-MAD quenched and r²SCAN relaxed. They are from PBE0 with 1/ε∞ of exact exchange, in one snapshot of PET-MAD's zero-point and 300 K vibrations. The channel's edges are HSE06's at r²SCAN's lattice, with the valence edge raised as spin–orbit coupling raises r²SCAN's. The code is our DFT code, but for the channel's lattice and spin–orbit shift and the glass's ε∞, which are VASP's.", "check_against_measurements": {"summary": "This method failed its check, against internal photoemission from one group on 12 channels and photoemission from seven groups on silicon. Between channels, a change in the insulator's conduction edge over the channel's valence edge was 0.68 eV off (root mean square), where 0.5 was allowed and predicting no change gives 0.70. A change of insulator was 0.69 eV off for electrons, against 0.64, and 0.87 for holes, against 0.92. Without silica, both were about twice as far off as predicting no change. Against internal photoemission, the conduction edges of insulators other than silica lay 0.5 eV too low on silicon, on average, and 0.5 eV too high on germanium. Barriers for holes were 0.7 eV too high on average, and Al₂O₃'s and HfO₂'s on silicon 0.9 to 2.3 eV too high. Nine of the alloy channels weren't compared, SiGe among them. The channel's gap, which the barrier for electrons subtracts, is unchecked, as are the density, the permittivity and the bonds.", "properties": {}}, "caveats": ["The potential feels no long-range field, and it sets where the ions near the interface end up, and so the interface's dipole. Melting eight pairs again in r²SCAN moved their mean barriers by up to 0.7 eV, and the standard errors leave that out.", "A stack has a gap if r²SCAN gives it over 0.3 eV at its one k-point. The others are averaged in, and the mean is unsound if they are the majority.", "By our own rule, a cell is partly crystallised if its cations' strongest Bragg peak is over half a perfect crystal's. Glassy ones have 0.15 to 0.4 of it, and some lie between.", "The hybrid's gaps of these glasses can miss those of real films by about 2 eV either way. Silica's is 9.9 eV against a measured 8.9 (Afanas'ev and Stesmans, 2000)."], "this_stack": {"electron_barrier_ev": 2.658, "hole_barrier_ev": 1.751, "r2scan_gap_at_one_k_point_ev": 1.494}, "mean_of_all_stacks": {"electron_barrier_ev": 2.532, "hole_barrier_ev": 1.879, "percent_with_a_gap": 100.0}, "partly_crystallised": false, "strongest_bragg_peak_of_the_cations": 0.276, "mean_atom_of_the_channel_faces": {"bonds_to_insulator_anions": 2.062, "bonds_to_insulator_cations": 0.0, "bonds_along_the_face": 0.0, "share_with_under_four_bonds": 0.0}, "largest_force_left_ev_angstrom": 0.242, "quench_ps": 14.1, "structure_from_learned_potential": {"lattice_angstrom": [[11.782, 0.0, 0.0], [0.0, 11.782, 0.0], [0.0, 0.0, 33.378]], "sites_fractional": [["Ga", 0.9832, 0.9752, 0.4389], ["In", 0.2727, 0.2608, 0.4488], ["Ga", 0.0066, 0.5347, 0.4468], ["In", 0.2209, 0.7296, 0.4485], ["Ga", 0.4758, 0.0017, 0.4378], ["In", 0.6979, 0.2148, 0.442], ["Ga", 0.5266, 0.535, 0.4344], ["In", 0.7501, 0.7691, 0.4361], ["As", 0.1165, 0.3826, 0.4076], ["As", 0.3819, 0.1397, 0.395], ["As", 0.1178, 0.8695, 0.3973], ["As", 0.38, 0.6391, 0.3994], ["As", 0.6125, 0.3745, 0.3962], ["As", 0.8842, 0.1343, 0.4033], ["As", 0.5979, 0.8761, 0.3961], ["As", 0.8897, 0.6363, 0.3962], ["Ga", 0.0021, 0.257, 0.357], ["In", 0.2502, 0.0022, 0.3533], ["Ga", 0.0025, 0.7516, 0.351], ["In", 0.2484, 0.4987, 0.3561], ["Ga", 0.5014, 0.2518, 0.3504], ["In", 0.7504, 0.0027, 0.3557], ["Ga", 0.4963, 0.7506, 0.3514], ["In", 0.7563, 0.5021, 0.3539], ["As", 0.1151, 0.125, 0.3088], ["As", 0.385, 0.375, 0.3088], ["As", 0.1151, 0.625, 0.3088], ["As", 0.385, 0.875, 0.3088], ["As", 0.6151, 0.125, 0.3088], ["As", 0.885, 0.375, 0.3088], ["As", 0.6151, 0.625, 0.3088], ["As", 0.885, 0.875, 0.3088], ["Ga", 0.0, 0.0, 0.2647], ["In", 0.25, 0.25, 0.2647], ["Ga", 0.0, 0.5, 0.2647], ["In", 0.25, 0.75, 0.2647], ["Ga", 0.5, 0.0, 0.2647], ["In", 0.75, 0.25, 0.2647], ["Ga", 0.5, 0.5, 0.2647], ["In", 0.75, 0.75, 0.2647], ["As", 0.1151, 0.375, 0.2206], ["As", 0.385, 0.125, 0.2206], ["As", 0.1151, 0.875, 0.2206], ["As", 0.385, 0.625, 0.2206], ["As", 0.6151, 0.375, 0.2206], ["As", 0.885, 0.125, 0.2206], ["As", 0.6151, 0.875, 0.2206], ["As", 0.885, 0.625, 0.2206], ["Ga", 0.0, 0.25, 0.1765], ["In", 0.25, 0.0, 0.1765], ["Ga", 0.0, 0.75, 0.1765], ["In", 0.25, 0.5, 0.1765], ["Ga", 0.5, 0.25, 0.1765], ["In", 0.75, 0.0, 0.1765], ["Ga", 0.5, 0.75, 0.1765], ["In", 0.75, 0.5, 0.1765], ["As", 0.1151, 0.125, 0.1324], ["As", 0.385, 0.375, 0.1324], ["As", 0.1151, 0.625, 0.1324], ["As", 0.385, 0.875, 0.1324], ["As", 0.6151, 0.125, 0.1324], ["As", 0.885, 0.375, 0.1324], ["As", 0.6151, 0.625, 0.1324], ["As", 0.885, 0.875, 0.1324], ["Ga", 0.9939, 0.0041, 0.092], ["In", 0.2532, 0.2491, 0.0846], ["Ga", 0.0016, 0.5004, 0.0866], ["In", 0.2487, 0.7514, 0.0885], ["Ga", 0.4988, 0.0004, 0.0857], ["In", 0.7469, 0.2505, 0.0882], ["Ga", 0.4964, 0.503, 0.0909], ["In", 0.7489, 0.7513, 0.0874], ["As", 0.1124, 0.3756, 0.0385], ["As", 0.3954, 0.1262, 0.0367], ["As", 0.1123, 0.8887, 0.0503], ["As", 0.377, 0.6151, 0.0453], ["As", 0.618, 0.3899, 0.048], ["As", 0.8706, 0.1068, 0.0456], ["As", 0.6125, 0.8666, 0.0374], ["As", 0.8921, 0.6343, 0.0422], ["Ga", 0.9937, 0.2252, 0.0057], ["In", 0.2146, 0.0222, 0.001], ["Ga", 0.0051, 0.7745, 0.0028], ["In", 0.2778, 0.4734, 0.9943], ["Ga", 0.5148, 0.28, 0.9986], ["In", 0.7876, 0.9495, 0.9944], ["Ga", 0.5061, 0.7129, 0.9992], ["In", 0.731, 0.5339, 0.0036], ["La", 0.2653, 0.8206, 0.8286], ["O", 0.9319, 0.1426, 0.6735], ["O", 0.1236, 0.7141, 0.9736], ["O", 0.3, 0.3984, 0.7394], ["O", 0.5674, 0.8335, 0.6045], ["Ta", 0.3555, 0.2788, 0.9177], ["O", 0.1207, 0.7935, 0.6158], ["O", 0.3729, 0.9639, 0.4778], ["N", 0.1972, 0.9441, 0.6823], ["O", 0.5494, 0.6813, 0.5483], ["O", 0.8447, 0.2683, 0.615], ["La", 0.4654, 0.9658, 0.9471], ["La", 0.7789, 0.0763, 0.6238], ["O", 0.4119, 0.6299, 0.851], ["O", 0.2337, 0.8112, 0.505], ["O", 0.7747, 0.5928, 0.5608], ["O", 0.4765, 0.384, 0.5656], ["O", 0.2102, 0.193, 0.7897], ["Ta", 0.3465, 0.3287, 0.6883], ["O", 0.8966, 0.2969, 0.7289], ["Ta", 0.7807, 0.8141, 0.7054], ["O", 0.0221, 0.0695, 0.7601], ["O", 0.3818, 0.7445, 0.7772], ["O", 0.1496, 0.7134, 0.7797], ["O", 0.7936, 0.4514, 0.9544], ["O", 0.0482, 0.9621, 0.491], ["O", 0.0497, 0.5502, 0.6149], ["Ta", 0.6994, 0.9601, 0.8867], ["O", 0.6581, 0.5975, 0.4559], ["O", 0.7963, 0.4487, 0.663], ["La", 0.4273, 0.8533, 0.5511], ["Ta", 0.6115, 0.0671, 0.5222], ["O", 0.6854, 0.9677, 0.9427], ["O", 0.6612, 0.4466, 0.5196], ["Ta", 0.147, 0.419, 0.6213], ["N", 0.6132, 0.5818, 0.6216], ["O", 0.1599, 0.261, 0.6041], ["O", 0.9149, 0.8531, 0.9668], ["O", 0.1944, 0.1231, 0.4735], ["O", 0.6344, 0.3813, 0.9006], ["O", 0.7059, 0.2184, 0.6876], ["La", 0.7859, 0.7191, 0.8044], ["O", 0.9821, 0.7776, 0.5565], ["O", 0.9238, 0.7867, 0.6677], ["O", 0.8744, 0.0263, 0.8893], ["Ta", 0.6606, 0.6977, 0.587], ["La", 0.1405, 0.6587, 0.5523], ["N", 0.958, 0.9859, 0.6065], ["La", 0.9791, 0.8384, 0.8864], ["O", 0.3042, 0.5837, 0.9456], ["O", 0.1926, 0.7641, 0.8927], ["O", 0.7923, 0.6473, 0.7095], ["O", 0.5974, 0.61, 0.973], ["La", 0.3093, 0.3542, 0.8154], ["O", 0.7918, 0.8102, 0.5968], ["La", 0.4808, 0.5552, 0.9137], ["O", 0.5002, 0.3888, 0.6777], ["O", 0.7499, 0.0734, 0.5495], ["Ta", 0.4546, 0.0554, 0.8442], ["O", 0.5824, 0.7592, 0.8121], ["O", 0.1128, 0.6121, 0.4766], ["Ta", 0.5154, 0.841, 0.7666], ["N", 0.2699, 0.4512, 0.6576], ["La", 0.631, 0.5516, 0.6925], ["O", 0.4339, 0.7605, 0.9508], ["Ta", 0.0457, 0.5899, 0.7957], ["O", 0.2027, 0.2663, 0.907], ["O", 0.3706, 0.9052, 0.63], ["Ta", 0.242, 0.812, 0.6523], ["O", 0.6109, 0.9115, 0.5187], ["O", 0.8994, 0.2501, 0.9615], ["O", 0.6123, 0.243, 0.6139], ["O", 0.9836, 0.6978, 0.8368], ["O", 0.0971, 0.1356, 0.977], ["La", 0.0722, 0.8619, 0.733], ["O", 0.6806, 0.1074, 0.8605], ["Ta", 0.8835, 0.3098, 0.6703], ["La", 0.0996, 0.1031, 0.6438], ["O", 0.889, 0.8152, 0.7501], ["O", 0.3029, 0.0256, 0.8492], ["O", 0.4663, 0.2113, 0.8293], ["Ta", 0.9535, 0.831, 0.6107], ["O", 0.3619, 0.6991, 0.667], ["O", 0.2329, 0.4762, 0.5759], ["La", 0.4025, 0.5589, 0.6068], ["O", 0.2103, 0.9565, 0.7757], ["O", 0.0081, 0.1629, 0.8385], ["Ta", 0.2533, 0.7547, 0.944], ["N", 0.5681, 0.0398, 0.6568], ["La", 0.089, 0.328, 0.7395], ["O", 0.6429, 0.2385, 0.9674], ["La", 0.8595, 0.9024, 0.5233], ["Ta", 0.757, 0.5718, 0.5029], ["Ta", 0.5171, 0.8896, 0.6565], ["O", 0.7916, 0.9675, 0.6888], ["N", 0.2687, 0.914, 0.9554], ["O", 0.4738, 0.4442, 0.8001], ["N", 0.4717, 0.9755, 0.7929], ["Ta", 0.2134, 0.9844, 0.499], ["O", 0.314, 0.7108, 0.5807], ["O", 0.8883, 0.5029, 0.4841], ["La", 0.0206, 0.1775, 0.9126], ["O", 0.5302, 0.6192, 0.7486], ["La", 0.8187, 0.1128, 0.7387], ["O", 0.2468, 0.0235, 0.5508], ["O", 0.8355, 0.2612, 0.887], ["O", 0.1309, 0.4653, 0.814], ["O", 0.456, 0.4812, 0.4797], ["La", 0.6269, 0.3411, 0.8332], ["N", 0.031, 0.3738, 0.668], ["O", 0.7759, 0.8275, 0.8689], ["O", 0.1533, 0.7182, 0.6922], ["O", 0.786, 0.7305, 0.4976], ["O", 0.4278, 0.1386, 0.911], ["O", 0.3781, 0.2721, 0.5016], ["O", 0.675, 0.8473, 0.7506], ["La", 0.9685, 0.5833, 0.6812], ["O", 0.6041, 0.0698, 0.4614], ["O", 0.3994, 0.3891, 0.8807], ["O", 0.8475, 0.9127, 0.4543], ["N", 0.5362, 0.9447, 0.8802], ["Ta", 0.1148, 0.0683, 0.8049], ["O", 0.4546, 0.2034, 0.7145], ["O", 0.4869, 0.0758, 0.5556], ["O", 0.6357, 0.7828, 0.6766], ["N", 0.3951, 0.3491, 0.9683], ["La", 0.7105, 0.4054, 0.5936], ["La", 0.341, 0.21, 0.5732], ["O", 0.7781, 0.2397, 0.8022], ["O", 0.8322, 0.0158, 0.8046], ["La", 0.2869, 0.6109, 0.7264], ["Ta", 0.8387, 0.1351, 0.8391], ["O", 0.8959, 0.5594, 0.784], ["Ta", 0.7504, 0.3145, 0.9336], ["O", 0.3889, 0.2246, 0.6407], ["O", 0.4557, 0.8897, 0.713], ["Ta", 0.5112, 0.3653, 0.5119], ["O", 0.2207, 0.2143, 0.6981], ["O", 0.6496, 0.5533, 0.8289], ["O", 0.6196, 0.2412, 0.5032], ["Ta", 0.5119, 0.6037, 0.8068], ["La", 0.3312, 0.0558, 0.7289], ["O", 0.086, 0.9425, 0.8417], ["Ta", 0.5559, 0.2041, 0.6646], ["O", 0.083, 0.5327, 0.7384]]}, "structure_after_r2scan": {"lattice_angstrom": [[11.782, 0.0, 0.0], [0.0, 11.782, 0.0], [0.0, 0.0, 33.378]], "sites_fractional": [["Ga", 0.985, 0.9716, 0.4374], ["In", 0.2747, 0.2563, 0.4489], ["Ga", 0.003, 0.5318, 0.4468], ["In", 0.2223, 0.723, 0.4472], ["Ga", 0.4807, 0.9987, 0.4341], ["In", 0.702, 0.2123, 0.4419], ["Ga", 0.5332, 0.5341, 0.4357], ["In", 0.751, 0.7662, 0.4378], ["As", 0.1164, 0.3785, 0.4076], ["As", 0.3841, 0.1412, 0.3936], ["As", 0.1203, 0.8657, 0.3961], ["As", 0.3841, 0.6354, 0.3994], ["As", 0.6162, 0.3732, 0.3963], ["As", 0.8864, 0.1336, 0.4028], ["As", 0.6027, 0.871, 0.3946], ["As", 0.8916, 0.6375, 0.3958], ["Ga", 0.0028, 0.2561, 0.3567], ["In", 0.251, 0.0025, 0.3536], ["Ga", 0.003, 0.7512, 0.3506], ["In", 0.2484, 0.4973, 0.357], ["Ga", 0.5035, 0.2542, 0.3504], ["In", 0.7517, 0.0027, 0.3559], ["Ga", 0.4958, 0.7485, 0.351], ["In", 0.7578, 0.503, 0.3546], ["As", 0.1151, 0.125, 0.3088], ["As", 0.385, 0.375, 0.3088], ["As", 0.1151, 0.625, 0.3088], ["As", 0.385, 0.875, 0.3088], ["As", 0.6151, 0.125, 0.3088], ["As", 0.885, 0.375, 0.3088], ["As", 0.6151, 0.625, 0.3088], ["As", 0.885, 0.875, 0.3088], ["Ga", 0.0, 0.0, 0.2647], ["In", 0.25, 0.25, 0.2647], ["Ga", 0.0, 0.5, 0.2647], ["In", 0.25, 0.75, 0.2647], ["Ga", 0.5, 0.0, 0.2647], ["In", 0.75, 0.25, 0.2647], ["Ga", 0.5, 0.5, 0.2647], ["In", 0.75, 0.75, 0.2647], ["As", 0.1151, 0.375, 0.2206], ["As", 0.385, 0.125, 0.2206], ["As", 0.1151, 0.875, 0.2206], ["As", 0.385, 0.625, 0.2206], ["As", 0.6151, 0.375, 0.2206], ["As", 0.885, 0.125, 0.2206], ["As", 0.6151, 0.875, 0.2206], ["As", 0.885, 0.625, 0.2206], ["Ga", 0.0, 0.25, 0.1765], ["In", 0.25, 0.0, 0.1765], ["Ga", 0.0, 0.75, 0.1765], ["In", 0.25, 0.5, 0.1765], ["Ga", 0.5, 0.25, 0.1765], ["In", 0.75, 0.0, 0.1765], ["Ga", 0.5, 0.75, 0.1765], ["In", 0.75, 0.5, 0.1765], ["As", 0.1151, 0.125, 0.1324], ["As", 0.385, 0.375, 0.1324], ["As", 0.1151, 0.625, 0.1324], ["As", 0.385, 0.875, 0.1324], ["As", 0.6151, 0.125, 0.1324], ["As", 0.885, 0.375, 0.1324], ["As", 0.6151, 0.625, 0.1324], ["As", 0.885, 0.875, 0.1324], ["Ga", 0.9965, 0.0011, 0.0904], ["In", 0.253, 0.2479, 0.0848], ["Ga", 0.0023, 0.499, 0.0863], ["In", 0.2494, 0.7507, 0.0882], ["Ga", 0.4987, 0.9994, 0.0852], ["In", 0.7488, 0.2491, 0.0881], ["Ga", 0.4983, 0.5019, 0.0906], ["In", 0.7499, 0.7499, 0.0872], ["As", 0.1098, 0.3694, 0.0383], ["As", 0.3958, 0.1275, 0.0372], ["As", 0.1159, 0.8859, 0.0477], ["As", 0.3772, 0.6128, 0.0454], ["As", 0.6203, 0.3886, 0.0479], ["As", 0.8708, 0.106, 0.0448], ["As", 0.6099, 0.8643, 0.0384], ["As", 0.8962, 0.6353, 0.0421], ["Ga", 0.9962, 0.2168, 0.003], ["In", 0.2242, 0.0186, 0.9986], ["Ga", 0.0028, 0.7766, 0.9999], ["In", 0.2779, 0.4654, 0.9967], ["Ga", 0.5183, 0.2759, 0.9984], ["In", 0.7806, 0.951, 0.9953], ["Ga", 0.5075, 0.7094, 0.9992], ["In", 0.7374, 0.5307, 0.0038], ["La", 0.2917, 0.8223, 0.8277], ["O", 0.9406, 0.1261, 0.6721], ["O", 0.0991, 0.7196, 0.9605], ["O", 0.3179, 0.3804, 0.7404], ["O", 0.5747, 0.8067, 0.5997], ["Ta", 0.3625, 0.2692, 0.9202], ["O", 0.1462, 0.7788, 0.6142], ["O", 0.3719, 0.959, 0.4713], ["N", 0.2124, 0.9319, 0.6829], ["O", 0.616, 0.6631, 0.5378], ["O", 0.8576, 0.2532, 0.614], ["La", 0.4606, 0.9451, 0.9329], ["La", 0.794, 0.0608, 0.6216], ["O", 0.4479, 0.6183, 0.8538], ["O", 0.2398, 0.8047, 0.5026], ["O", 0.8027, 0.5716, 0.5624], ["O", 0.485, 0.3703, 0.5649], ["O", 0.2109, 0.1799, 0.7926], ["Ta", 0.3629, 0.3134, 0.6892], ["O", 0.9092, 0.2777, 0.7284], ["Ta", 0.7979, 0.799, 0.7022], ["O", 0.0253, 0.0508, 0.7572], ["O", 0.3995, 0.7225, 0.7794], ["O", 0.1688, 0.7001, 0.779], ["O", 0.8074, 0.4494, 0.9555], ["O", 0.0548, 0.9524, 0.4882], ["O", 0.0664, 0.5387, 0.6166], ["Ta", 0.7219, 0.9382, 0.8886], ["O", 0.6623, 0.6012, 0.4558], ["O", 0.8071, 0.4314, 0.6631], ["La", 0.4276, 0.8487, 0.5498], ["Ta", 0.6172, 0.0527, 0.5191], ["O", 0.6831, 0.9557, 0.9427], ["O", 0.6682, 0.4356, 0.5179], ["Ta", 0.158, 0.4038, 0.622], ["N", 0.6246, 0.5607, 0.618], ["O", 0.1706, 0.2459, 0.6031], ["O", 0.9079, 0.8586, 0.9673], ["O", 0.1937, 0.1182, 0.4717], ["O", 0.639, 0.3912, 0.9039], ["O", 0.7154, 0.1965, 0.6851], ["La", 0.8085, 0.7099, 0.805], ["O", 0.0027, 0.7618, 0.5562], ["O", 0.9467, 0.7722, 0.6677], ["O", 0.8777, 0.0244, 0.8883], ["Ta", 0.6845, 0.6813, 0.5869], ["La", 0.1584, 0.638, 0.5508], ["N", 0.9766, 0.9695, 0.6042], ["La", 0.0038, 0.82, 0.89], ["O", 0.2917, 0.5736, 0.9475], ["O", 0.2168, 0.7528, 0.8887], ["O", 0.8081, 0.6332, 0.7067], ["O", 0.603, 0.608, 0.9743], ["La", 0.3246, 0.3362, 0.8163], ["O", 0.8123, 0.7916, 0.5974], ["La", 0.4836, 0.5431, 0.9175], ["O", 0.5101, 0.3801, 0.6775], ["O", 0.7568, 0.0483, 0.5461], ["Ta", 0.505, 0.0314, 0.8377], ["O", 0.6082, 0.7456, 0.808], ["O", 0.1165, 0.6039, 0.475], ["Ta", 0.5318, 0.816, 0.7616], ["N", 0.2804, 0.4326, 0.6586], ["La", 0.6446, 0.5384, 0.6899], ["O", 0.4316, 0.7424, 0.9499], ["Ta", 0.0691, 0.579, 0.7967], ["O", 0.2129, 0.2457, 0.9049], ["O", 0.3826, 0.8827, 0.626], ["Ta", 0.2566, 0.7983, 0.654], ["O", 0.5971, 0.8998, 0.5123], ["O", 0.9064, 0.2442, 0.9575], ["O", 0.6242, 0.2239, 0.6117], ["O", 0.0079, 0.6838, 0.8384], ["O", 0.1001, 0.1274, 0.9749], ["La", 0.0857, 0.8461, 0.7331], ["O", 0.6766, 0.0832, 0.8577], ["Ta", 0.8937, 0.2935, 0.6699], ["La", 0.1116, 0.0943, 0.6446], ["O", 0.9002, 0.8082, 0.7485], ["O", 0.3663, 0.9945, 0.8608], ["O", 0.4841, 0.1913, 0.827], ["Ta", 0.9765, 0.8152, 0.6102], ["O", 0.3784, 0.6815, 0.6648], ["O", 0.2436, 0.4561, 0.5757], ["La", 0.4138, 0.5376, 0.6085], ["O", 0.2171, 0.9488, 0.7779], ["O", 0.0011, 0.1591, 0.8344], ["Ta", 0.2522, 0.7413, 0.9425], ["N", 0.5782, 0.0163, 0.6528], ["La", 0.1024, 0.3134, 0.7393], ["O", 0.6515, 0.2414, 0.9686], ["La", 0.8822, 0.8911, 0.5231], ["Ta", 0.7586, 0.5709, 0.5058], ["Ta", 0.5297, 0.8653, 0.6528], ["O", 0.8063, 0.9511, 0.6843], ["N", 0.268, 0.8989, 0.9554], ["O", 0.4856, 0.4357, 0.8004], ["N", 0.4838, 0.9537, 0.7872], ["Ta", 0.2206, 0.9779, 0.496], ["O", 0.3419, 0.6814, 0.5706], ["O", 0.8845, 0.497, 0.4823], ["La", 0.0262, 0.1691, 0.9095], ["O", 0.5459, 0.613, 0.7465], ["La", 0.8253, 0.0927, 0.7363], ["O", 0.2628, 0.0115, 0.5476], ["O", 0.8192, 0.2558, 0.8836], ["O", 0.1481, 0.4507, 0.8151], ["O", 0.4618, 0.474, 0.4795], ["La", 0.6369, 0.3338, 0.8369], ["N", 0.0425, 0.3549, 0.6672], ["O", 0.8057, 0.8071, 0.8728], ["O", 0.1707, 0.7032, 0.6926], ["O", 0.8088, 0.7238, 0.4962], ["O", 0.4486, 0.1403, 0.9225], ["O", 0.3837, 0.2653, 0.5001], ["O", 0.6868, 0.8367, 0.7448], ["La", 0.9852, 0.5668, 0.6829], ["O", 0.6083, 0.0653, 0.458], ["O", 0.4127, 0.3701, 0.8808], ["O", 0.8489, 0.9128, 0.4533], ["N", 0.5688, 0.9069, 0.874], ["Ta", 0.1107, 0.0591, 0.8039], ["O", 0.4696, 0.1839, 0.7124], ["O", 0.4957, 0.0673, 0.5536], ["O", 0.6547, 0.765, 0.6713], ["N", 0.3994, 0.3525, 0.9689], ["La", 0.7232, 0.388, 0.5916], ["La", 0.35, 0.2015, 0.5718], ["O", 0.7705, 0.2225, 0.7995], ["O", 0.8357, 0.0007, 0.8043], ["La", 0.3044, 0.5921, 0.7267], ["Ta", 0.8353, 0.1243, 0.8372], ["O", 0.9209, 0.5599, 0.7801], ["Ta", 0.7559, 0.3149, 0.9343], ["O", 0.4025, 0.2095, 0.6398], ["O", 0.4653, 0.8633, 0.7092], ["Ta", 0.5193, 0.3572, 0.5112], ["O", 0.2362, 0.1975, 0.6991], ["O", 0.6763, 0.5374, 0.823], ["O", 0.6255, 0.2303, 0.5023], ["Ta", 0.5341, 0.5918, 0.8063], ["La", 0.3462, 0.0384, 0.7287], ["O", 0.104, 0.9501, 0.8474], ["Ta", 0.566, 0.1785, 0.6614], ["O", 0.1072, 0.5151, 0.7385]]}, "definitions": "The barrier for holes is the channel's valence edge less the insulator's, and that for electrons is the insulator's conduction edge less the channel's. By our own rule, the glass's valence edge passes over one filled level for every 20 anions, which in oxides usually puts it 0.2 to 0.7 eV under the highest, and with nitrogen can put it further. Its conduction edge passes over up to as many empty levels that are spread over fewer than ten atoms.", "run_times": ["r²SCAN and HSE06 on the channel's crystal in our DFT code (8 atoms): 279 s on 16 vCPUs (AMD EPYC).", "melt, quench and vibrations of the glass with PET-MAD, 6 runs (93 atoms): 976 to 1,586 s each on 4 vCPUs (Intel Xeon).", "r²SCAN relaxation of the glass in our DFT code, 6 runs (93 atoms): 315 to 918 s each on 16 vCPUs (Intel Xeon).", "levels of the glass in our DFT code, once with HSE06 and twice with dielectric-dependent PBE0, 6 runs (93 atoms): 209 to 682 s each on 16 vCPUs (AMD EPYC, Intel Xeon).", "melt and quench of the insulator on the channel with PET-MAD, 10 runs (233 atoms): 762 to 1,002 s each on 16 vCPUs (AMD EPYC, Intel Xeon).", "r²SCAN relaxation of the stack in our DFT code, 10 runs (233 atoms): 373 to 874 s each on 16 vCPUs (Intel Xeon)."]}